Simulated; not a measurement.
{"formula": "Zr2MnRu", "space_group": "Fm-3m", "property": "Mössbauer parameters", "of": {"nucleus": "99Ru"}, "method": {"name": "r²SCAN", "program": "dft", "known_error": "In our tests its isomer shifts missed 11 measured ones by 0.06 mm/s on average, of a range of 1.9."}, "notes": ["The parameters are for atoms at rest. Velocities are for the γ ray of 89.4 keV.", "The hyperfine field rests on the calculated magnetic order, leaves out its orbital and dipolar parts, which can be as large, and isn't given as a value. In our tests on two oxides, with parallel spins, it was 0.9 and 2.9 times the measured one.", "The isomer shift is against Ru metal, from the density at the nucleus by a straight line that is fitted to the measured shifts of 11 sites. Four of those are complex ions, which we calculated in salts of our own choice.", "The remaining notes are on the crystal's structure and ground state.", "r²SCAN can give a metal moments that are too large, or that the real one lacks, and can choose the wrong order."], "structure": {"cell": {"a": 6.581}, "sites": [["Zr", "8c", 0.25, 0.25, 0.25], ["Mn", "4a", 0, 0, 0], ["Ru", "4b", 0.5, 0.5, 0.5]], "relaxed_in": "r²SCAN", "starting_structure": "a calculated one from the Alexandria database"}, "values": {"sites": {"Ru": {"isomer_shift_mm_per_s": 0.12, "quadrupole_coupling_mm_per_s": 0, "contact_hyperfine_field_T": null}}}, "ground_state": {"method": "r²SCAN", "program": "dft", "energy_above_hull_meV_per_atom": 127, "magnetic_order": "ferromagnetic"}, "notes_on_the_results": {"notes": ["At Ru the calculation gives a contact hyperfine field of +18.3 T, counted as positive along the crystal's net spin moment.", "By Löwdin's projections, Ru's d orbitals hold 7.42 electrons. These counts move charge from anions to cations, so they compare only between sites with like neighbours, and to about 0.03 electron."]}, "run_times": {"this_property": ["r²SCAN single point with electric field gradients (4 atoms, 24×24×24 k-mesh, spin-polarised): 71 s on 16 vCPUs (Intel Xeon).", "r²SCAN single point with electric field gradients (4 atoms, 18×18×18 k-mesh, spin-polarised): 84 s on 4 vCPUs (Intel Xeon).", "r²SCAN single point (4 atoms, 14×14×14 k-mesh, spin-polarised): 46 s on 4 vCPUs (Intel Xeon).", "Together these used 28 vCPU-minutes."]}}